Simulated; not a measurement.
{"formula": "EuRh2Si2", "space_group": "I4/mmm", "property": "magnetic ground state among collinear orders", "method": {"name": "r²SCAN", "program": "dft", "known_error": "On compounds whose moments are Eu's in our tests, it told rightly whether a magnet has a net moment or is an antiferromagnet in 40 of 65, gave a net moment to 25 of the 51 antiferromagnets, and gave moments to all 6 that have no magnetic order. Its competing phases and elements may have used one too. Put on one zero, their energies agreed within 0.13 meV per atom in nine of ten, but about one magnetic run in fifty ended in another state."}, "notes": ["The moments are spins alone, and a site's is that within a sphere whose radius is about 0.4 of its atom's shortest bond.", "r²SCAN puts Eu's filled 4f levels too high, which narrows the gap of a compound of divalent Eu or closes it, and its volume can be 5% too small. It also binds trivalent Eu too weakly, by about 0.6 eV for each Eu atom beyond its usual error, in our test against measurement.", "r²SCAN can choose the wrong magnetic order in a metal."], "caution": "Some of these results are doubtful; see the notes after them.", "values": {"magnetic_order": "antiferromagnetic", "kind_of_order_is_decided_in_this_method": false, "net_moment_μB_per_formula_unit": 0.0, "site_moments_μB": {"Eu": [6.7, -6.7]}, "list_of_orders": [{"order": "the ground state's order (spins opposed in all of the Eu–Eu pairs at 4.09 Å and half at 5.87 Å)", "energy_meV_per_magnetic_atom": -1.5}, {"order": "parallel spins", "energy_meV_per_magnetic_atom": 0}, {"order": "spins opposed in none of the Eu–Eu pairs at 4.09 Å and all at 5.87 Å", "energy_meV_per_magnetic_atom": 2.5}, {"order": "spins opposed in half of the Eu–Eu pairs at 4.09 Å and half at 5.87 Å", "energy_meV_per_magnetic_atom": 8.9}]}, "measured": ["The measured magnetic order of its Eu atoms is antiferromagnetic, incommensurate, with k = (0, 0, 0.79), at low temperature (quoted by Güttler et al., Nature Communications, 2019).", "A real order can be non-collinear, or repeat over a longer distance than any of the few arrangements that are calculated.", "Measured: saturation moment per atom 1.4 μB (tetragonal, single crystal, in a saturating field, SQUID magnetisation)."], "structure": {"cell": {"a": 4.091, "c": 10.196}, "sites": [["Eu", "2a", 0, 0, 0], ["Rh", "4d", 0, 0.5, 0.25], ["Si", "4e", 0, 0, 0.3712]], "relaxed_in": "r²SCAN", "starting_structure": "a calculated one from the Materials Project"}, "ground_state": {"method": "r²SCAN", "program": "dft", "energy_above_hull_meV_per_atom": 0}, "notes_on_the_results": {"notes": ["By their coarse meshes of k-points, the list's energies can be several meV off.", "The magnetic order is undecided, since the lowest states are too close to rank with confidence. One of them has a net moment of 6.9 μB per formula unit, and the values are for another. Spins are opposed in all of the Eu–Eu pairs at 4.09 Å and in none at 5.79 Å. The spins form alternating (110) layers, 2.9 Å apart.", "This is the lowest state found from four collinear starts. The list's distances and energies, per Eu, are from rougher runs with fewer k-points, on the structure relaxed from parallel spins. With the two compared states relaxed and with the full k-points, this state lies 2.7 meV per Eu below parallel spins."]}}